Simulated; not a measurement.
{"title": "Selective deposition: binding and first reactions of Mo(CO)₆ [hexacarbonylmolybdenum] on α-cristobalite SiO₂(101) with 4.9 Cl per nm²", "notation": "A star marks what is bound to the surface. CO is carbonyl.", "series": [{"series": "Selective deposition: Mo(CO)₆ [hexacarbonylmolybdenum] on each surface", "what_changes": "the surface"}, {"series": "Selective deposition: each precursor on α-cristobalite SiO₂(101) with 4.9 Cl per nm²", "what_changes": "the precursor"}], "method": {"slab": "The slab was cut from the bulk crystal, with two sheets of tetrahedra. Its lowest layers are held at the bulk's places, and their cut bonds are capped with H. Its top was annealed with the learned potential PET-MAD-S 1.6, and r²SCAN+rVV10 then chose among several forms. For this record DFT relaxed all but the 40 held atoms of the slab's 104 (Si₃₂H₈O₅₆Cl₈), in a periodic cell of 12.86 by 12.86 Å at 99° (1.63 nm²) that is 30 Å high.", "dft": "Plane-wave PAW DFT, with a cutoff of 540 eV (around which the plane waves fade out), the Γ point alone, Gaussian smearing of 0.01 eV and a dipole correction. Each gas is one molecule in a box, at the same cutoff. Structures were converged on r²SCAN+rVV10's own forces, to 0.03 eV/Å unless a doubt says otherwise, by our optimiser, in which a learned potential only chooses the next point. Each energy is then a single point with a search for lower electronic states, magnetic ones included. The values in HSE06-D3(BJ), optB88-vdW, rev-vdW-DF2 and ωB97M-V are such single points on r²SCAN+rVV10's structures, and not those methods' own minima or saddles.", "search_for_poses": "Poses of the whole molecule were proposed by the learned potential PET-MAD-S 1.6.0 and another learned potential, from 240 starts and by brief heating. DFT relaxed 6 of the lowest. The bound state is the lowest that stayed whole, of those and of the reactions' own starts, and a lower one may exist.", "search_for_reactions": "The sorts of reaction were chosen by rule, from the molecule's groups and the face's sites. Each was searched with the potential PET-MAD (PET-MAD-S 1.6, learned from r²SCAN without spin), with D3(BJ) added, from many docked starts at a few sites of each kind and from the lowest poses, by climbing from half-made bonds and by driving them. A second search with a learned potential proposed further paths. DFT followed the likeliest paths of the likeliest sorts, going by their tops and by how firmly their products are held. A product is its own path's, and a lower one may lie at another site. A saddle has a negative curvature in DFT, and was followed down on both sides. No barrier was searched for between the gas, the bound state and a path's own start. A lower path, or another reaction altogether, may exist.", "warnings": "The optimiser's points go through the program's interface for dynamics, which can warn of a trajectory's energy whenever the search jumps to an unrelated structure. A real change of electronic state at a given structure shows against its single point, and is then listed as a doubt.", "states": "All of these are r²SCAN+rVV10's, unless a key names another method. An atom's number is its place in the cell, and a bonded neighbour is any atom within about 1.3 times the sum of the covalent radii, which at a saddle can be a mere contact. Energies count from the surface before the step, with any arriving gas far away. An imaginary wavenumber is from DFT's curvature along a direction that the optimiser's model gave, so its size is a lower limit. A slab's gap and edges are those of the whole thin slab at its k-points, surface states and underside included, so they aren't the material's own. Where a molecule has no bound empty level, its LUMO is a state of its box. The dipole is the whole cell's, and is positive where its positive end is on top. Lists of vibrations hold the other atoms still, and so can give a smaller imaginary one. Positions are those of the molecule and the atoms that hold it, with the vacuum along +z."}, "known_errors": ["This method's transition states missed our check against measurements: r²SCAN+rVV10 put 18 of 19, mostly of small molecules on silicon and metals, lower against the gas than experiments do, and was off by 0.38 eV on average (76% of their mean size, or 3.7 decades in a rate at 250 °C), and rev-vdW-DF2 by 0.30 eV (59%). A second check judged r²SCAN+rVV10's mean errors by pass marks that we fixed beforehand. Its measurements are mostly of small molecules, and its desorptions mostly of weakly bound ones, near 200 K. The 55 free-energy barriers to desorption from metals were 22% off, mostly too high, which passes, but is no better than guessing one value for all (rev-vdW-DF2 was 30% off, mostly too low, and misses). Without Au and Ag r²SCAN+rVV10's error is 32%, which would miss. The 31 on bare oxides and graphite were 18% off, which passes (rev-vdW-DF2 was 29% off, and misses). The 20 prefactors of desorption were 1.5 decades off, mostly too high, which only just passes, but is no better than guessing one value for all. The 16 free-energy barriers to a first reaction on metals were 26% off, mostly too low, which misses (rev-vdW-DF2 was 26% off, mostly too low, and misses). The 14 free-energy barriers to a layer's decomposition on metals were 51% off, mostly too high, which misses, and is no better than guessing one value for all (rev-vdW-DF2 was 50% off, and misses). The worst was four times too high, in a perfect layer that left its fragments no free site, and 3 more layers gave no value. The 10 chances that a precursor reacts at a collision were 4.2 decades off, too high in 8, which misses, and is no better than guessing one value for all (rev-vdW-DF2 was 4.0 decades off, too high in 8, and misses). About half of those references are our estimates from the dose that saturates a face, whereas the calculation is for its best site. The 12 chances that H₂ or CH₄ reacts at a collision with a metal were 1.6 decades off, too high in 12, which passes (rev-vdW-DF2 was 1.0 decades off, too high in 10, and passes). The 43 full layers' densities were 27% off, which misses. On metals the outcome was right for 42 of 43 molecules that react on heating, and 18 of 27 that leave whole, which misses. Another 5 of its slowest cases hadn't ended. No rate was checked for a precursor of Mo, Ru or Hf, on a native oxide, or for any precursor on a layer.", "In r²SCAN+rVV10, 39 bound states moved by 0.02 eV on average (1% of the binding), and by 0.2 eV at most. The tops of 34 fastest reactions moved by 0.11 eV (11% of the barrier): four were lower by 0.1 to 0.5 eV, and three were higher, the worst by 0.8 and 1.2 eV. Once a slower reaction's top fell by 0.5 eV, which made it the fastest. Both searches share their potentials and their rules for sites, so they can miss the same path.", "Outside the rates, energies are electronic ones, extrapolated to no smearing, with no zero-point, thermal or entropy terms and no spin–orbit coupling. They hold for this slab and coverage, and the slab's size wasn't varied for this case.", "The face is one ideal slab, without steps, defects or impurities other than any that its description names, and it carries one such molecule in each cell.", "These are calculated steps on ideal slabs, and no forecast of whether or where a film grows, even where the methods agree. A rule that we built on such steps called 22 of 50 published cases of selective deposition rightly (44%), where always saying “no selectivity” gets 25."], "binding": {"value": {"quantity": "adsorption energy, which is negative where it binds. With its sign turned it's the barrier to desorption, if none lies in the way of adsorption", "eV": {"r²SCAN+rVV10": -0.47, "HSE06-D3(BJ)": -0.54, "optB88-vdW": -0.6, "rev-vdW-DF2": -0.37, "ωB97M-V": -0.52}, "agreement": "The slab's 5 methods with dispersion agree on the sign, and span 0.23 eV, or 49% of r²SCAN+rVV10's value."}, "relaxed_poses_above_the_lowest_in_r²SCAN+rVV10_eV": "0.00, 0.00, 0.00, 0.04, 0.05, 0.05. These are the relaxations' own energies, before any search for a lower magnetic state.", "held_by": "no bond or hydrogen bond, going by distances", "shortest_distances_Å": {"its O to the face's Cl": 3.16}, "states": {"the surface alone": {"bonded_neighbours_Å": {"Cl102": "Si82 2.01", "Cl103": "Si83 2.01"}, "bader_charges_e": {"Cl102": -0.78, "Cl103": -0.78}, "gap_eV": {"r²SCAN+rVV10": 6.78, "HSE06-D3(BJ)": 7.74}, "band_edges_from_the_vacuum_eV": {"r²SCAN+rVV10": {"highest_filled": -8.57, "lowest_empty": -1.79}, "HSE06-D3(BJ)": {"highest_filled": -9.26, "lowest_empty": -1.52}}, "dipole_e_Å": -0.64}, "the free molecule": {"bonded_neighbours_Å": {"Mo105": "C114 2.05, C106 2.05, C112 2.05, C110 2.05, C108 2.05, C116 2.05", "C110": "O111 1.14, Mo105 2.05", "O113": "C112 1.14"}, "bader_charges_e": {"Mo105": 1.45, "C110": 0.93, "O113": -1.18}, "homo_lumo_gap_eV": {"r²SCAN+rVV10": 3.91, "HSE06-D3(BJ)": 4.64}}, "the bound molecule": {"bonded_neighbours_Å": {"Cl102": "Si82 2.02", "Cl103": "Si83 2.01", "Mo105": "C112 2.05, C106 2.05, C114 2.05, C110 2.05, C108 2.06, C116 2.06", "C110": "O111 1.14, Mo105 2.05", "O113": "C112 1.14"}, "bader_charges_e": {"Cl102": -0.78, "Cl103": -0.77, "Mo105": 1.45, "C110": 0.94, "O113": -1.18, "sum over the atoms from the gas": -0.02}, "gap_eV": {"r²SCAN+rVV10": 3.86, "HSE06-D3(BJ)": 4.6}, "dipole_e_Å": -0.66}}, "vibrations": {"method": "r²SCAN+rVV10, harmonic, with imaginary wavenumbers written as negative", "moving_atoms": "C6MoO6", "zero_point_energy_less_the_reactants_eV": 0.02, "wavenumbers_per_cm": [2161, 2064, 2063, 2043, 2034, 2028, 620, 618, 617, 529, 528, 527, 486, 485, 484, 422, 408, 405, 390, 388, 387, 344, 343, 340, 110, 103, 94, 88, 81, 81, 67, 65, 61, 50, 35, 31, 25, 24, 8]}, "positions_Å": "Si82 14.36 15.46 12.80; Si83 19.77 21.81 12.83; Cl102 14.03 14.64 14.61; Cl103 19.50 21.13 14.70; Mo105 16.17 16.87 17.35; C106 15.28 18.00 18.82; O107 14.78 18.62 19.63; C108 14.84 17.61 15.98; O109 14.09 18.01 15.21; C110 14.88 15.33 17.79; O111 14.17 14.48 18.05; C112 17.48 18.42 17.02; O113 18.21 19.29 16.91; C114 17.51 16.11 18.72; O115 18.25 15.68 19.47; C116 17.04 15.71 15.89; O117 17.52 15.05 15.09"}, "reactions": [{"sort": "loss of its CO to the gas", "equation": "Mo(CO)₆ → Mo(CO)₅* + CO", "reacting_bonds": {"where_the_path's_search_began": "at a Cl atom bonded to one Si", "bonds_to_form": ["Mo105–Cl104"], "bonds_to_break": ["Mo105–C106"]}, "outcome": "One saddle was found on the path.", "values": [{"quantity": "barrier, from the bound molecule to the highest saddle", "eV": {"r²SCAN+rVV10": 1.51, "HSE06-D3(BJ)": 1.48, "optB88-vdW": 1.45, "rev-vdW-DF2": 1.5, "ωB97M-V": 1.38}, "agreement": "The slab's 5 methods with dispersion span 0.13 eV, or 9% of r²SCAN+rVV10's value."}, {"quantity": "energy of the highest saddle, from the reactants apart", "eV": {"r²SCAN+rVV10": 1.04, "HSE06-D3(BJ)": 0.94, "optB88-vdW": 0.85, "rev-vdW-DF2": 1.14, "ωB97M-V": 0.86}, "agreement": "The slab's 5 methods with dispersion agree on the sign, and span 0.29 eV, or 28% of r²SCAN+rVV10's value."}, {"quantity": "reaction energy with all the products on the surface, from the reactants apart", "eV": {"r²SCAN+rVV10": 0.81, "HSE06-D3(BJ)": 0.72, "optB88-vdW": 0.65, "rev-vdW-DF2": 0.95, "ωB97M-V": 0.59}, "agreement": "The slab's 5 methods with dispersion agree on the sign, and span 0.36 eV, or 44% of r²SCAN+rVV10's value."}, {"quantity": "reaction energy with the by-product in the gas, from the reactants apart", "eV": {"r²SCAN+rVV10": 1.0, "HSE06-D3(BJ)": 0.9, "optB88-vdW": 0.87, "rev-vdW-DF2": 1.08, "ωB97M-V": 0.78}, "agreement": "The slab's 5 methods with dispersion agree on the sign, and span 0.30 eV, or 30% of r²SCAN+rVV10's value."}, {"quantity": "desorption energy of the by-product, which includes the surface's relaxation afterwards, with no barrier searched for", "eV": {"r²SCAN+rVV10": 0.18, "HSE06-D3(BJ)": 0.18, "optB88-vdW": 0.22, "rev-vdW-DF2": 0.13, "ωB97M-V": 0.19}, "agreement": "The slab's 5 methods with dispersion agree on the sign, and span 0.09 eV, or 50% of r²SCAN+rVV10's value."}], "states": [{"state": "the path's start", "is": "a minimum", "energy_eV": -0.47, "lengths_Å": {"Mo105–Cl104": 4.14, "Mo105–C106": 2.06}, "bonded_neighbours_Å": {"Cl104": "Si84 2.02", "Mo105": "C110 2.05, C116 2.05, C112 2.05, C108 2.05, C114 2.06, C106 2.06", "C106": "O107 1.14, Mo105 2.06"}, "bader_charges_e": {"Cl104": -0.78, "Mo105": 1.45, "C106": 0.94, "sum over the atoms from the gas": -0.02}, "gap_eV": {"r²SCAN+rVV10": 3.87, "HSE06-D3(BJ)": 4.6}, "dipole_e_Å": -0.66}, {"state": "the saddle", "is": "a saddle", "energy_eV": 1.04, "lengths_Å": {"Mo105–Cl104": 3.18, "Mo105–C106": 3.18}, "angles_deg": {"C106–Mo105–Cl104": 64}, "imaginary_wavenumber_per_cm": 93, "bonded_neighbours_Å": {"Cl104": "Si84 2.03", "Mo105": "C116 1.93, C114 2.03, C110 2.05, C112 2.05, C108 2.06", "C106": "O107 1.13"}, "bader_charges_e": {"Cl104": -0.78, "Mo105": 1.4, "C106": 1.16}, "gap_eV": {"r²SCAN+rVV10": 2.5, "HSE06-D3(BJ)": 3.22}, "dipole_e_Å": -1.01}, {"state": "the path's end", "is": "a minimum", "energy_eV": 0.81, "lengths_Å": {"Mo105–Cl104": 2.71, "Mo105–C106": 4.05}, "bonded_neighbours_Å": {"Cl104": "Si84 2.06, Mo105 2.71", "Mo105": "C116 1.95, C114 2.02, C110 2.04, C112 2.05, C108 2.06, Cl104 2.71", "C106": "O107 1.13"}, "bader_charges_e": {"Cl104": -0.77, "Mo105": 1.39, "C106": 1.19}, "gap_eV": {"r²SCAN+rVV10": 2.83, "HSE06-D3(BJ)": 3.55}, "dipole_e_Å": -1.09}, {"state": "the surface after the step", "is": "a minimum", "lengths_Å": {"Mo105–Cl104": 2.69}, "bonded_neighbours_Å": {"Cl104": "Si84 2.06, Mo105 2.69", "Mo105": "C116 1.95, C114 2.02, C110 2.04, C112 2.05, C108 2.06, Cl104 2.69"}, "bader_charges_e": {"Cl104": -0.77, "Mo105": 1.39}, "gap_eV": {"r²SCAN+rVV10": 2.85, "HSE06-D3(BJ)": 3.56}, "band_edges_from_the_vacuum_eV": {"r²SCAN+rVV10": {"highest_filled": -6.24, "lowest_empty": -3.39}, "HSE06-D3(BJ)": {"highest_filled": -6.6, "lowest_empty": -3.04}}, "dipole_e_Å": -1.11}, {"state": "the leaving gas", "is": "a molecule of CO", "bonded_neighbours_Å": {"C106": "O107 1.13"}, "bader_charges_e": {"C106": 1.21}, "homo_lumo_gap_eV": {"r²SCAN+rVV10": 7.82, "HSE06-D3(BJ)": 9.19}}], "vibrations_at_its_top": {"method": "r²SCAN+rVV10, harmonic, with imaginary wavenumbers written as negative", "moving_atoms": "C6ClMoO6", "zero_point_energy_less_the_reactants_eV": -0.04, "wavenumbers_per_cm": [2172, 2128, 2050, 2013, 2006, 1997, 638, 608, 606, 563, 550, 541, 499, 484, 427, 411, 394, 387, 382, 372, 363, 342, 183, 146, 131, 128, 101, 95, 87, 83, 77, 68, 63, 62, 58, 55, 43, 38, 34, 23, 17, -95]}, "positions_Å": {"the saddle": "Si84 -0.14 5.94 12.81; Cl104 -0.48 5.23 14.68; Mo105 1.49 6.39 16.88; C106 -0.61 8.45 15.69; O107 -1.04 9.38 16.16; C108 0.22 7.08 18.35; O109 -0.43 7.46 19.20; C110 2.24 8.28 16.60; O111 2.76 9.29 16.55; C112 1.00 4.45 17.34; O113 0.82 3.36 17.64; C114 2.78 5.70 15.47; O115 3.52 5.31 14.69; C116 2.88 6.24 18.22; O117 3.72 6.14 19.01", "the surface after the step": "Si84 -0.13 5.93 12.80; Cl104 -0.58 5.28 14.70; Mo105 1.24 5.61 16.65; C108 -0.31 5.98 17.96; O109 -1.14 6.21 18.71; C110 1.44 7.62 16.37; O111 1.64 8.75 16.27; C112 1.15 3.60 17.04; O113 1.14 2.49 17.31; C114 2.79 5.37 15.38; O115 3.70 5.29 14.68; C116 2.50 5.77 18.13; O117 3.25 5.87 18.99"}}], "rates": {"about": "Rates are by transition-state theory, from each named method's energies on r²SCAN+rVV10's structures, with a value for each temperature. The spread is the range of the methods' logarithms. rev-vdW-DF2 and optB88-vdW are close kin, so their agreement shows little. Gases are ideal, with their translation, rigid rotation, symmetry number and spin. Calculated vibrations are r²SCAN+rVV10's harmonic ones, of the whole molecule and of the surface's light atoms that it engages. A small imaginary one counts as real, and any under 50 cm⁻¹ is raised to that. Every site is taken to cover 0.2 nm², to match the calculated one, to ignore its neighbours and to trap each molecule that strikes it while it's empty. Desorption follows from that by detailed balance. “At once” marks a constant over kT/h, about 10¹³ s⁻¹, where this theory fails and no spread is given. A reaction's rate is how fast an unreacted site is converted for good, if that were its only reaction. A product can fall back until its by-product leaves, or until a further step uses it up, which is assumed to take a second. Only the time that a site spends unreacted is counted, so a rate can exceed that step's. The rate includes the wait for a molecule, so it can't exceed the collisions, and methods that all reach that limit may still differ on the barrier. Tunnelling, other conformers and a weakly bound molecule's free gliding are left out, so the spread isn't the whole error. These are single steps on an ideal face, and not rates of growth.", "celsius": [150, 250, 350, 450], "gas_pressure_Pa": 10, "log10_collisions_with_a_site_per_second": [4.2, 4.2, 4.1, 4.1], "the_whole_molecule": {"vibrations": "calculated", "entropy_of_adsorption_J_per_mol_K_at_250_C_and_1_bar": -170, "desorption": {"log10_rate_constant_per_second": {"r²SCAN+rVV10": [12.5, "at once", "at once", "at once"], "rev-vdW-DF2": ["at once", "at once", "at once", "at once"], "optB88-vdW": [11.0, 12.1, 12.9, "at once"], "HSE06-D3(BJ)": [11.8, 12.8, "at once", "at once"], "ωB97M-V": [12.0, 12.9, "at once", "at once"]}}, "log10_share_of_sites_taken_if_it_did_not_react": {"r²SCAN+rVV10": [-8.3, -9.2, -9.8, -10.2], "rev-vdW-DF2": [-9.6, -10.2, -10.6, -10.9], "optB88-vdW": [-6.8, -8.0, -8.8, -9.3], "HSE06-D3(BJ)": [-7.6, -8.6, -9.3, -9.7], "ωB97M-V": [-7.8, -8.8, -9.4, -9.9], "spread": [2.8, 2.2, 1.8, 1.6]}}, "reactions": [{"equation": "Mo(CO)₆ → Mo(CO)₅* + CO", "vibrations": "calculated", "over_its_transition_state_from_the_bound_molecule": {"log10_prefactor_per_second_at_250_C": 14.0, "arrhenius_activation_energy_eV_at_250_C": {"r²SCAN+rVV10": 1.49, "rev-vdW-DF2": 1.49, "optB88-vdW": 1.43, "HSE06-D3(BJ)": 1.47, "ωB97M-V": 1.37}, "log10_rate_constant_per_second": {"r²SCAN+rVV10": [-3.8, -0.4, 1.9, 3.6], "rev-vdW-DF2": [-3.8, -0.4, 1.9, 3.6], "optB88-vdW": [-3.1, 0.2, 2.4, 4.0], "HSE06-D3(BJ)": [-3.5, -0.2, 2.1, 3.8], "ωB97M-V": [-2.4, 0.8, 2.9, 4.4], "spread": [1.4, 1.2, 1.0, 0.8]}}, "log10_reverse_rate_constant_per_second": {"r²SCAN+rVV10": [9.8, 10.3, 10.6, 10.9], "rev-vdW-DF2": [10.2, 10.6, 10.9, 11.1], "optB88-vdW": [10.0, 10.5, 10.8, 11.0], "HSE06-D3(BJ)": [9.7, 10.2, 10.6, 10.8], "ωB97M-V": [9.2, 9.8, 10.2, 10.5], "spread": [1.0, 0.8, 0.7, 0.6]}, "desorption_of_its_by_product": {"log10_rate_constant_per_second": {"r²SCAN+rVV10": ["at once", "at once", "at once", "at once"], "rev-vdW-DF2": ["at once", "at once", "at once", "at once"], "optB88-vdW": [12.7, "at once", "at once", "at once"], "HSE06-D3(BJ)": ["at once", "at once", "at once", "at once"], "ωB97M-V": ["at once", "at once", "at once", "at once"]}}, "log10_chance_that_a_colliding_molecule_reacts_before_it_leaves": {"r²SCAN+rVV10": [-16.4, -13.8, -12.0, -10.7], "rev-vdW-DF2": [-17.6, -14.8, -12.8, -11.4], "optB88-vdW": [-14.1, -12.0, -10.5, -9.4], "HSE06-D3(BJ)": [-15.3, -12.9, -11.3, -10.1], "ωB97M-V": [-14.3, -12.1, -10.6, -9.5], "spread": [3.5, 2.8, 2.3, 2.0]}, "log10_rate_per_site_per_second": {"r²SCAN+rVV10": [-12.2, -9.7, -7.9, -6.7], "rev-vdW-DF2": [-13.4, -10.6, -8.7, -7.3], "optB88-vdW": [-9.9, -7.8, -6.4, -5.3], "HSE06-D3(BJ)": [-11.1, -8.8, -7.2, -6.0], "ωB97M-V": [-10.1, -8.0, -6.5, -5.4], "spread": [3.5, 2.8, 2.3, 2.0]}}]}, "run_times": ["placing of the adsorbate's starts, by geometry alone: 3 s on 4 vCPUs (AMD EPYC).", "relaxations with a learned potential, and not DFT, 2 runs (117 atoms): 4 to 69 s each on one shared H100.", "anneals by molecular dynamics, and relaxations with a learned potential, and not DFT, 2 runs (115 to 117 atoms): 43 to 74 s each on one shared H100.", "search for poses with the learned potential PET-MAD-S 1.6.0 and D3 (117 atoms): 1,134 s on 16 vCPUs (Intel Xeon).", "r²SCAN+rVV10 relaxation, with the learned potential PET-MAD choosing the steps, 10 runs (104 to 117 atoms): 32 to 299 s each on 16 vCPUs (AMD EPYC, Intel Xeon).", "r²SCAN+rVV10 single point, with a search for lower electronic states, 8 runs (104 to 117 atoms): 58 to 167 s each on 16 vCPUs (AMD EPYC, Intel Xeon).", "r²SCAN+rVV10 relaxation of a molecule in the DFT code, with the learned potential PET-MAD choosing the steps, 2 runs (2 to 13 atoms): 22 to 85 s each on 8 vCPUs (AMD EPYC).", "r²SCAN+rVV10 single point of a molecule in the DFT code, with a search for lower electronic states, 2 runs (2 to 13 atoms): 28 to 46 s each on 8 vCPUs (AMD EPYC, Intel Xeon).", "search for the step's paths with the learned potential PET-MAD and D3(BJ) (117 atoms): 2,846 s on 16 vCPUs (AMD EPYC).", "first guesses at the step's saddles with the learned potential PET-MAD and D3(BJ) (117 atoms): 399 s on 16 vCPUs (AMD EPYC).", "searches for saddles and their ends with a learned potential, and not DFT, 3 runs (117 atoms): 42 to 234 s each on one shared H100.", "turning groups about their bonds, with no energies: 5 s on 4 vCPUs (AMD EPYC).", "checks of the proposed structures with the learned potential PET-MAD and D3(BJ) (117 atoms): 168 s on 8 vCPUs (AMD EPYC).", "r²SCAN+rVV10 search for saddles and their ends in the DFT code, with the learned potential PET-MAD choosing the steps (117 atoms): 2,354 s on 32 vCPUs (Intel Xeon).", "rev-vdW-DF2 single point of a molecule in the DFT code, with a search for lower electronic states, 2 runs (2 to 13 atoms): 25 to 27 s each on 8 vCPUs (AMD EPYC, Intel Xeon).", "optB88-vdW single point of a molecule in the DFT code, with a search for lower electronic states, 2 runs (2 to 13 atoms): 21 to 25 s each on 8 vCPUs (AMD EPYC, Intel Xeon).", "HSE06-D3(BJ) single point of a molecule in the DFT code, with a search for lower electronic states (13 atoms): 9 s on one H200.", "ωB97M-V single point of a molecule in the DFT code, with a search for lower electronic states (13 atoms): 17 s on one H200.", "HSE06-D3(BJ) single point of a molecule in the DFT code, with a search for lower electronic states (2 atoms): 26 s on 8 vCPUs (Intel Xeon).", "ωB97M-V single point of a molecule in the DFT code, with a search for lower electronic states (2 atoms): 59 s on 8 vCPUs (Intel Xeon).", "rev-vdW-DF2 single point, with a search for lower electronic states, 2 runs (104 to 117 atoms): 49 to 92 s each on 16 vCPUs (AMD EPYC).", "optB88-vdW single point, with a search for lower electronic states, 2 runs (104 to 117 atoms): 42 to 73 s each on 16 vCPUs (AMD EPYC).", "HSE06-D3(BJ) single point, with a search for lower electronic states, 2 runs (104 to 117 atoms): 208 to 426 s each on 16 vCPUs (AMD EPYC).", "ωB97M-V single point, with a search for lower electronic states, 2 runs (104 to 117 atoms): 459 to 843 s each on 16 vCPUs (AMD EPYC).", "rev-vdW-DF2 single points on 4 structures in the DFT code, with a search for lower electronic states (117 atoms): 664 s on 16 vCPUs (Intel Xeon).", "optB88-vdW single points on 4 structures in the DFT code, with a search for lower electronic states (117 atoms): 338 s on 16 vCPUs (AMD EPYC).", "HSE06-D3(BJ) single points on 4 structures in the DFT code, with a search for lower electronic states (117 atoms): 1,202 s on 16 vCPUs (AMD EPYC).", "a run of the DFT code that needed more memory (117 atoms): 2,635 s on 16 vCPUs (AMD EPYC).", "ωB97M-V single points on 4 structures in the DFT code, with a search for lower electronic states (117 atoms): 5,090 s on 32 vCPUs (Intel Xeon).", "r²SCAN+rVV10 force constants by finite differences in the DFT code, 5 runs (104 to 117 atoms): 69 to 2,010 s each on 16 vCPUs (AMD EPYC, Intel Xeon).", "r²SCAN+rVV10 force constants by finite differences in the DFT code, 2 runs (2 to 13 atoms): 29 to 432 s each on 8 vCPUs (AMD EPYC)."]}